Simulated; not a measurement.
{"series": "A molecule breaks one of a surface atom's bonds (the etchant: HF; the surface: Ge(111), with one H on each top Ge atom; the site: 1; the bond: to *Ge (a back bond); the atom's end groups: H₃; the atom's bonds to the solid: 1; the added atom: Ge)", "what_changes": "the proton's relay", "about": "These values are gathered from the members' own records, and the series may have further members that aren't given here. A pair of members is compared in the methods that have both. The methods disagree on it if two put it in opposite orders, each by more than any stated margin, and it's otherwise too close to tell if one is within that margin. Signs are counted likewise. A percentage is null where the mean size is within the margin. Agreement between methods doesn't show that they're right.", "quantities": [{"quantity": "the barrier from the lowest earlier minimum on the surface to the saddle, in eV", "methods_and_checks": ["Plane-wave PAW DFT on slabs in VASP 6.6.1, with no zero-point terms. A learned potential proposed the structures, r²SCAN+rVV10 converged them, and any other method is a single point on those. Where 17 saddles from the same search were set against experiments, mostly for small molecules on silicon and metals, r²SCAN+rVV10's energy from the gas was off by 0.38 eV on average (70% of their mean size), and too low in 16. Against seven measured activation energies of eliminations from silanes, halodisilanes and germanes in the gas, r²SCAN+rVV10 with zero-point terms was off by 0.18 eV on average (8%), and missed our mark on the changes between like reactions (0.28 eV off, or about 100% of their mean size). On those molecules ωB97M-V (7%) and CCSD(T) (5%) met our marks. The highest step of one atom's removal didn't predict the measured activation energies of eight whole etches of Si and SiO₂, and missed our mark. Three of those, all by halogens or their atoms, had a stage for which no path to a stable product was found, and the other five were off by 0.8 eV on average (about 80%). These checks, and any counts of repeated searches, are from calculations in our DFT code, another code. The quickest 26 of 28 steps that were searched afresh in both codes had the same sort of outcome, though in one a search found only a part of the path. Their r²SCAN+rVV10 barriers and other energies differed by a mean 0.018 eV (under 2%), and by at most 0.05 eV but for two reaction energies (0.13 and 0.28 eV), whose searches probably found different products. The other 2 weren't compared. RPBE has no dispersion term, so can put a state that dispersion binds, as it does a large adsorbed molecule, far too high. The methods' agreement is therefore also counted without it. A value “on a cluster” is a hybrid's on the slab, corrected to the named method on a cluster that is cut from it, and so isn't independent of that hybrid's."], "members": [{"member": "H₂O", "r²SCAN+rVV10": 1.58, "CCSD(T) on a cluster": 1.9, "HSE06-D3(BJ)": 1.69, "rev-vdW-DF2": 1.42, "RPBE": 1.62, "ωB97M-V on a cluster": 1.72}, {"member": "none", "r²SCAN+rVV10": 1.75, "CCSD(T) on a cluster": 2.12, "HSE06-D3(BJ)": 1.89, "rev-vdW-DF2": 1.64, "RPBE": 1.76, "ωB97M-V on a cluster": 1.95}], "agreement": {"margin": 0.03, "all methods but CCSD(T) on a cluster and RPBE and ωB97M-V on a cluster": {"on_each_member's_sign": {"agree": 2, "disagree": 0}, "on_each_pair's_order": {"agree": 1, "disagree": 0}}, "all methods": {"on_each_member's_sign": {"agree": 2, "disagree": 0}, "on_each_pair's_order": {"agree": 1, "disagree": 0}}, "HSE06-D3(BJ) against r²SCAN+rVV10": {"on_each_member's_sign": {"agree": 2, "disagree": 0}, "on_each_pair's_order": {"agree": 1, "disagree": 0}, "mean_difference": 0.125, "mean_absolute_difference_as_percent_of_the_mean_size": 7.5, "mean_absolute_difference_in_changes_between_members_as_percent_of_their_mean_size": 17.6}, "rev-vdW-DF2 against r²SCAN+rVV10": {"on_each_member's_sign": {"agree": 2, "disagree": 0}, "on_each_pair's_order": {"agree": 1, "disagree": 0}, "mean_difference": -0.135, "mean_absolute_difference_as_percent_of_the_mean_size": 8.1, "mean_absolute_difference_in_changes_between_members_as_percent_of_their_mean_size": 29.4}, "CCSD(T) on a cluster against r²SCAN+rVV10": {"on_each_member's_sign": {"agree": 2, "disagree": 0}, "on_each_pair's_order": {"agree": 1, "disagree": 0}, "mean_difference": 0.345, "mean_absolute_difference_as_percent_of_the_mean_size": 20.7, "mean_absolute_difference_in_changes_between_members_as_percent_of_their_mean_size": 29.4}, "RPBE against r²SCAN+rVV10": {"on_each_member's_sign": {"agree": 2, "disagree": 0}, "on_each_pair's_order": {"agree": 1, "disagree": 0}, "mean_difference": 0.025, "mean_absolute_difference_as_percent_of_the_mean_size": 1.5, "mean_absolute_difference_in_changes_between_members_as_percent_of_their_mean_size": 17.6}, "ωB97M-V on a cluster against r²SCAN+rVV10": {"on_each_member's_sign": {"agree": 2, "disagree": 0}, "on_each_pair's_order": {"agree": 1, "disagree": 0}, "mean_difference": 0.17, "mean_absolute_difference_as_percent_of_the_mean_size": 10.2, "mean_absolute_difference_in_changes_between_members_as_percent_of_their_mean_size": 35.3}}}, {"quantity": "the largest rise on the whole way from the reactants to the products, any desorption included, in eV", "methods_and_checks": ["Plane-wave PAW DFT on slabs in VASP 6.6.1, with no zero-point terms. A learned potential proposed the structures, r²SCAN+rVV10 converged them, and any other method is a single point on those. Where 17 saddles from the same search were set against experiments, mostly for small molecules on silicon and metals, r²SCAN+rVV10's energy from the gas was off by 0.38 eV on average (70% of their mean size), and too low in 16. Against seven measured activation energies of eliminations from silanes, halodisilanes and germanes in the gas, r²SCAN+rVV10 with zero-point terms was off by 0.18 eV on average (8%), and missed our mark on the changes between like reactions (0.28 eV off, or about 100% of their mean size). On those molecules ωB97M-V (7%) and CCSD(T) (5%) met our marks. The highest step of one atom's removal didn't predict the measured activation energies of eight whole etches of Si and SiO₂, and missed our mark. Three of those, all by halogens or their atoms, had a stage for which no path to a stable product was found, and the other five were off by 0.8 eV on average (about 80%). These checks, and any counts of repeated searches, are from calculations in our DFT code, another code. The quickest 26 of 28 steps that were searched afresh in both codes had the same sort of outcome, though in one a search found only a part of the path. Their r²SCAN+rVV10 barriers and other energies differed by a mean 0.018 eV (under 2%), and by at most 0.05 eV but for two reaction energies (0.13 and 0.28 eV), whose searches probably found different products. The other 2 weren't compared. RPBE has no dispersion term, so can put a state that dispersion binds, as it does a large adsorbed molecule, far too high. The methods' agreement is therefore also counted without it. A value “on a cluster” is a hybrid's on the slab, corrected to the named method on a cluster that is cut from it, and so isn't independent of that hybrid's."], "members": [{"member": "H₂O", "r²SCAN+rVV10": 1.58, "CCSD(T) on a cluster": 1.9, "HSE06-D3(BJ)": 1.69, "rev-vdW-DF2": 1.42, "RPBE": 1.62, "ωB97M-V on a cluster": 1.72}, {"member": "none", "r²SCAN+rVV10": 1.75, "CCSD(T) on a cluster": 2.12, "HSE06-D3(BJ)": 1.89, "rev-vdW-DF2": 1.64, "RPBE": 1.76, "ωB97M-V on a cluster": 1.95}], "agreement": {"margin": 0.03, "all methods but CCSD(T) on a cluster and RPBE and ωB97M-V on a cluster": {"on_each_member's_sign": {"agree": 2, "disagree": 0}, "on_each_pair's_order": {"agree": 1, "disagree": 0}}, "all methods": {"on_each_member's_sign": {"agree": 2, "disagree": 0}, "on_each_pair's_order": {"agree": 1, "disagree": 0}}, "HSE06-D3(BJ) against r²SCAN+rVV10": {"on_each_member's_sign": {"agree": 2, "disagree": 0}, "on_each_pair's_order": {"agree": 1, "disagree": 0}, "mean_difference": 0.125, "mean_absolute_difference_as_percent_of_the_mean_size": 7.5, "mean_absolute_difference_in_changes_between_members_as_percent_of_their_mean_size": 17.6}, "rev-vdW-DF2 against r²SCAN+rVV10": {"on_each_member's_sign": {"agree": 2, "disagree": 0}, "on_each_pair's_order": {"agree": 1, "disagree": 0}, "mean_difference": -0.135, "mean_absolute_difference_as_percent_of_the_mean_size": 8.1, "mean_absolute_difference_in_changes_between_members_as_percent_of_their_mean_size": 29.4}, "CCSD(T) on a cluster against r²SCAN+rVV10": {"on_each_member's_sign": {"agree": 2, "disagree": 0}, "on_each_pair's_order": {"agree": 1, "disagree": 0}, "mean_difference": 0.345, "mean_absolute_difference_as_percent_of_the_mean_size": 20.7, "mean_absolute_difference_in_changes_between_members_as_percent_of_their_mean_size": 29.4}, "RPBE against r²SCAN+rVV10": {"on_each_member's_sign": {"agree": 2, "disagree": 0}, "on_each_pair's_order": {"agree": 1, "disagree": 0}, "mean_difference": 0.025, "mean_absolute_difference_as_percent_of_the_mean_size": 1.5, "mean_absolute_difference_in_changes_between_members_as_percent_of_their_mean_size": 17.6}, "ωB97M-V on a cluster against r²SCAN+rVV10": {"on_each_member's_sign": {"agree": 2, "disagree": 0}, "on_each_pair's_order": {"agree": 1, "disagree": 0}, "mean_difference": 0.17, "mean_absolute_difference_as_percent_of_the_mean_size": 10.2, "mean_absolute_difference_in_changes_between_members_as_percent_of_their_mean_size": 35.3}}}, {"quantity": "the saddle's energy from the gas, in eV", "methods_and_checks": ["Plane-wave PAW DFT on slabs in VASP 6.6.1, with no zero-point terms. A learned potential proposed the structures, r²SCAN+rVV10 converged them, and any other method is a single point on those. Where 17 saddles from the same search were set against experiments, mostly for small molecules on silicon and metals, r²SCAN+rVV10's energy from the gas was off by 0.38 eV on average (70% of their mean size), and too low in 16. Against seven measured activation energies of eliminations from silanes, halodisilanes and germanes in the gas, r²SCAN+rVV10 with zero-point terms was off by 0.18 eV on average (8%), and missed our mark on the changes between like reactions (0.28 eV off, or about 100% of their mean size). On those molecules ωB97M-V (7%) and CCSD(T) (5%) met our marks. The highest step of one atom's removal didn't predict the measured activation energies of eight whole etches of Si and SiO₂, and missed our mark. Three of those, all by halogens or their atoms, had a stage for which no path to a stable product was found, and the other five were off by 0.8 eV on average (about 80%). These checks, and any counts of repeated searches, are from calculations in our DFT code, another code. The quickest 26 of 28 steps that were searched afresh in both codes had the same sort of outcome, though in one a search found only a part of the path. Their r²SCAN+rVV10 barriers and other energies differed by a mean 0.018 eV (under 2%), and by at most 0.05 eV but for two reaction energies (0.13 and 0.28 eV), whose searches probably found different products. The other 2 weren't compared. RPBE has no dispersion term, so can put a state that dispersion binds, as it does a large adsorbed molecule, far too high. The methods' agreement is therefore also counted without it. A value “on a cluster” is a hybrid's on the slab, corrected to the named method on a cluster that is cut from it, and so isn't independent of that hybrid's."], "members": [{"member": "H₂O", "r²SCAN+rVV10": 0.84, "CCSD(T) on a cluster": 1.29, "HSE06-D3(BJ)": 1.0, "rev-vdW-DF2": 0.74, "RPBE": 1.39, "ωB97M-V on a cluster": 1.08}, {"member": "none", "r²SCAN+rVV10": 1.58, "CCSD(T) on a cluster": 1.98, "HSE06-D3(BJ)": 1.74, "rev-vdW-DF2": 1.47, "RPBE": 1.75, "ωB97M-V on a cluster": 1.8}], "agreement": {"margin": 0.03, "all methods but CCSD(T) on a cluster and RPBE and ωB97M-V on a cluster": {"on_each_member's_sign": {"agree": 2, "disagree": 0}, "on_each_pair's_order": {"agree": 1, "disagree": 0}}, "all methods": {"on_each_member's_sign": {"agree": 2, "disagree": 0}, "on_each_pair's_order": {"agree": 1, "disagree": 0}}, "HSE06-D3(BJ) against r²SCAN+rVV10": {"on_each_member's_sign": {"agree": 2, "disagree": 0}, "on_each_pair's_order": {"agree": 1, "disagree": 0}, "mean_difference": 0.16, "mean_absolute_difference_as_percent_of_the_mean_size": 13.2, "mean_absolute_difference_in_changes_between_members_as_percent_of_their_mean_size": 0.0}, "rev-vdW-DF2 against r²SCAN+rVV10": {"on_each_member's_sign": {"agree": 2, "disagree": 0}, "on_each_pair's_order": {"agree": 1, "disagree": 0}, "mean_difference": -0.105, "mean_absolute_difference_as_percent_of_the_mean_size": 8.7, "mean_absolute_difference_in_changes_between_members_as_percent_of_their_mean_size": 1.4}, "CCSD(T) on a cluster against r²SCAN+rVV10": {"on_each_member's_sign": {"agree": 2, "disagree": 0}, "on_each_pair's_order": {"agree": 1, "disagree": 0}, "mean_difference": 0.425, "mean_absolute_difference_as_percent_of_the_mean_size": 35.1, "mean_absolute_difference_in_changes_between_members_as_percent_of_their_mean_size": 6.8}, "RPBE against r²SCAN+rVV10": {"on_each_member's_sign": {"agree": 2, "disagree": 0}, "on_each_pair's_order": {"agree": 1, "disagree": 0}, "mean_difference": 0.36, "mean_absolute_difference_as_percent_of_the_mean_size": 29.8, "mean_absolute_difference_in_changes_between_members_as_percent_of_their_mean_size": 51.4}, "ωB97M-V on a cluster against r²SCAN+rVV10": {"on_each_member's_sign": {"agree": 2, "disagree": 0}, "on_each_pair's_order": {"agree": 1, "disagree": 0}, "mean_difference": 0.23, "mean_absolute_difference_as_percent_of_the_mean_size": 19.0, "mean_absolute_difference_in_changes_between_members_as_percent_of_their_mean_size": 2.7}}}, {"quantity": "the adsorption energy, in eV", "methods_and_checks": ["Plane-wave PAW DFT on slabs in VASP 6.6.1, with no zero-point terms. A learned potential proposed the structures, r²SCAN+rVV10 converged them, and any other method is a single point on those. Where 17 saddles from the same search were set against experiments, mostly for small molecules on silicon and metals, r²SCAN+rVV10's energy from the gas was off by 0.38 eV on average (70% of their mean size), and too low in 16. Against seven measured activation energies of eliminations from silanes, halodisilanes and germanes in the gas, r²SCAN+rVV10 with zero-point terms was off by 0.18 eV on average (8%), and missed our mark on the changes between like reactions (0.28 eV off, or about 100% of their mean size). On those molecules ωB97M-V (7%) and CCSD(T) (5%) met our marks. The highest step of one atom's removal didn't predict the measured activation energies of eight whole etches of Si and SiO₂, and missed our mark. Three of those, all by halogens or their atoms, had a stage for which no path to a stable product was found, and the other five were off by 0.8 eV on average (about 80%). These checks, and any counts of repeated searches, are from calculations in our DFT code, another code. The quickest 26 of 28 steps that were searched afresh in both codes had the same sort of outcome, though in one a search found only a part of the path. Their r²SCAN+rVV10 barriers and other energies differed by a mean 0.018 eV (under 2%), and by at most 0.05 eV but for two reaction energies (0.13 and 0.28 eV), whose searches probably found different products. The other 2 weren't compared. RPBE has no dispersion term, so can put a state that dispersion binds, as it does a large adsorbed molecule, far too high. The methods' agreement is therefore also counted without it. A value “on a cluster” is a hybrid's on the slab, corrected to the named method on a cluster that is cut from it, and so isn't independent of that hybrid's."], "members": [{"member": "H₂O", "r²SCAN+rVV10": -0.75, "CCSD(T) on a cluster": -0.61, "HSE06-D3(BJ)": -0.69, "rev-vdW-DF2": -0.68, "RPBE": -0.23, "ωB97M-V on a cluster": -0.64}, {"member": "none", "r²SCAN+rVV10": -0.18, "CCSD(T) on a cluster": -0.14, "HSE06-D3(BJ)": -0.15, "rev-vdW-DF2": -0.17, "RPBE": 0.0, "ωB97M-V on a cluster": -0.15}], "agreement": {"margin": 0.03, "all methods but CCSD(T) on a cluster and RPBE and ωB97M-V on a cluster": {"on_each_member's_sign": {"agree": 2, "disagree": 0}, "on_each_pair's_order": {"agree": 1, "disagree": 0}}, "all methods": {"on_each_member's_sign": {"agree": 1, "disagree": 0, "too_close_to_tell": 1}, "on_each_pair's_order": {"agree": 1, "disagree": 0}}, "HSE06-D3(BJ) against r²SCAN+rVV10": {"on_each_member's_sign": {"agree": 2, "disagree": 0}, "on_each_pair's_order": {"agree": 1, "disagree": 0}, "mean_difference": 0.045, "mean_absolute_difference_as_percent_of_the_mean_size": 9.7, "mean_absolute_difference_in_changes_between_members_as_percent_of_their_mean_size": 5.3}, "rev-vdW-DF2 against r²SCAN+rVV10": {"on_each_member's_sign": {"agree": 2, "disagree": 0}, "on_each_pair's_order": {"agree": 1, "disagree": 0}, "mean_difference": 0.04, "mean_absolute_difference_as_percent_of_the_mean_size": 8.6, "mean_absolute_difference_in_changes_between_members_as_percent_of_their_mean_size": 10.5}, "CCSD(T) on a cluster against r²SCAN+rVV10": {"on_each_member's_sign": {"agree": 2, "disagree": 0}, "on_each_pair's_order": {"agree": 1, "disagree": 0}, "mean_difference": 0.09, "mean_absolute_difference_as_percent_of_the_mean_size": 19.4, "mean_absolute_difference_in_changes_between_members_as_percent_of_their_mean_size": 17.5}, "RPBE against r²SCAN+rVV10": {"on_each_member's_sign": {"agree": 1, "disagree": 0, "too_close_to_tell": 1}, "on_each_pair's_order": {"agree": 1, "disagree": 0}, "mean_difference": 0.35, "mean_absolute_difference_as_percent_of_the_mean_size": 75.3, "mean_absolute_difference_in_changes_between_members_as_percent_of_their_mean_size": 59.6}, "ωB97M-V on a cluster against r²SCAN+rVV10": {"on_each_member's_sign": {"agree": 2, "disagree": 0}, "on_each_pair's_order": {"agree": 1, "disagree": 0}, "mean_difference": 0.07, "mean_absolute_difference_as_percent_of_the_mean_size": 15.1, "mean_absolute_difference_in_changes_between_members_as_percent_of_their_mean_size": 14.0}}}, {"quantity": "the reaction energy, in eV", "methods_and_checks": ["Plane-wave PAW DFT on slabs in VASP 6.6.1, with no zero-point terms. A learned potential proposed the structures, r²SCAN+rVV10 converged them, and any other method is a single point on those. Where 17 saddles from the same search were set against experiments, mostly for small molecules on silicon and metals, r²SCAN+rVV10's energy from the gas was off by 0.38 eV on average (70% of their mean size), and too low in 16. Against seven measured activation energies of eliminations from silanes, halodisilanes and germanes in the gas, r²SCAN+rVV10 with zero-point terms was off by 0.18 eV on average (8%), and missed our mark on the changes between like reactions (0.28 eV off, or about 100% of their mean size). On those molecules ωB97M-V (7%) and CCSD(T) (5%) met our marks. The highest step of one atom's removal didn't predict the measured activation energies of eight whole etches of Si and SiO₂, and missed our mark. Three of those, all by halogens or their atoms, had a stage for which no path to a stable product was found, and the other five were off by 0.8 eV on average (about 80%). These checks, and any counts of repeated searches, are from calculations in our DFT code, another code. The quickest 26 of 28 steps that were searched afresh in both codes had the same sort of outcome, though in one a search found only a part of the path. Their r²SCAN+rVV10 barriers and other energies differed by a mean 0.018 eV (under 2%), and by at most 0.05 eV but for two reaction energies (0.13 and 0.28 eV), whose searches probably found different products. The other 2 weren't compared. RPBE has no dispersion term, so can put a state that dispersion binds, as it does a large adsorbed molecule, far too high. The methods' agreement is therefore also counted without it. A value “on a cluster” is a hybrid's on the slab, corrected to the named method on a cluster that is cut from it, and so isn't independent of that hybrid's. A relay comes back unchanged, so it can't change this energy. Any differences here only show which forms of the surface and the product each case's search found."], "members": [{"member": "H₂O", "r²SCAN+rVV10": 0.11, "CCSD(T) on a cluster": 0.23, "HSE06-D3(BJ)": 0.33, "rev-vdW-DF2": 0.14, "RPBE": -0.09, "ωB97M-V on a cluster": 0.16}, {"member": "none", "r²SCAN+rVV10": 0.11, "CCSD(T) on a cluster": 0.23, "HSE06-D3(BJ)": 0.32, "rev-vdW-DF2": 0.15, "RPBE": -0.08, "ωB97M-V on a cluster": 0.15}], "agreement": {"margin": 0.03, "all methods but CCSD(T) on a cluster and RPBE and ωB97M-V on a cluster": {"on_each_member's_sign": {"agree": 2, "disagree": 0}, "on_each_pair's_order": {"agree": 0, "disagree": 0, "too_close_to_tell": 1}}, "all methods": {"on_each_member's_sign": {"agree": 0, "disagree": 2}, "on_each_pair's_order": {"agree": 0, "disagree": 0, "too_close_to_tell": 1}}, "HSE06-D3(BJ) against r²SCAN+rVV10": {"on_each_member's_sign": {"agree": 2, "disagree": 0}, "on_each_pair's_order": {"agree": 0, "disagree": 0, "too_close_to_tell": 1}, "mean_difference": 0.215, "mean_absolute_difference_as_percent_of_the_mean_size": 195.5, "mean_absolute_difference_in_changes_between_members_as_percent_of_their_mean_size": null}, "rev-vdW-DF2 against r²SCAN+rVV10": {"on_each_member's_sign": {"agree": 2, "disagree": 0}, "on_each_pair's_order": {"agree": 0, "disagree": 0, "too_close_to_tell": 1}, "mean_difference": 0.035, "mean_absolute_difference_as_percent_of_the_mean_size": 31.8, "mean_absolute_difference_in_changes_between_members_as_percent_of_their_mean_size": null}, "CCSD(T) on a cluster against r²SCAN+rVV10": {"on_each_member's_sign": {"agree": 2, "disagree": 0}, "on_each_pair's_order": {"agree": 0, "disagree": 0, "too_close_to_tell": 1}, "mean_difference": 0.12, "mean_absolute_difference_as_percent_of_the_mean_size": 109.1, "mean_absolute_difference_in_changes_between_members_as_percent_of_their_mean_size": null}, "RPBE against r²SCAN+rVV10": {"on_each_member's_sign": {"agree": 0, "disagree": 2}, "on_each_pair's_order": {"agree": 0, "disagree": 0, "too_close_to_tell": 1}, "mean_difference": -0.195, "mean_absolute_difference_as_percent_of_the_mean_size": 177.3, "mean_absolute_difference_in_changes_between_members_as_percent_of_their_mean_size": null}, "ωB97M-V on a cluster against r²SCAN+rVV10": {"on_each_member's_sign": {"agree": 2, "disagree": 0}, "on_each_pair's_order": {"agree": 0, "disagree": 0, "too_close_to_tell": 1}, "mean_difference": 0.045, "mean_absolute_difference_as_percent_of_the_mean_size": 40.9, "mean_absolute_difference_in_changes_between_members_as_percent_of_their_mean_size": null}}}]}